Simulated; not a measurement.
{"formula": "Pd6BiSb2", "space_group": "P-62m", "property": "orbital make-up of the electronic states", "method": {"name": "r²SCAN, with Löwdin's projections of the states", "program": "our DFT code", "known_error": "In our tests on 61 crystals, our DFT code and VASP agreed within 0.05 eV on a centre and 1 point on a share nine times in ten, but another choice of orbitals often changes a share by 10 to 60% of itself, and typically moves a centre by 0.1 eV, or by 0.3 for an early metal's d and 0.7 for a metal's p."}, "notes": ["Our DFT code projects the states on free atoms' orbitals, made orthogonal by Löwdin's method, and our own script averages over energy, so counts and shares are approximate.", "A shell's centre is the mean energy of the middle 80% of its filled states, over all its element's atoms, and its marks are the means around their 10% and 90% points. Its count includes its share of the bonds, so a formally empty shell has one too.", "Energies are from the Fermi level, and states are counted down to −12 eV, or −17 for Bi 6s, Bi 6p, Sb 5s and Sb 5p. A shell may have gaps between its marks, so its centre is a mean and needn't be a level. Weight in a distant band can pull a mark far out, and the centre too.", "Densities of states are of both spins, and are converged to about 5%, except beside narrow peaks and in dips. Those at the Fermi level are averaged over about 0.1 eV, so beside a steep edge they take in its tail.", "The rest of the states lies in shells that aren't named, such as most elements' outer s, or in no orbital, as between the atoms. Most metals' empty p shells aren't projected on, so their neighbours' counts and shares take in part of that weight.", "These states are calculated without spin–orbit coupling, which would split Bi 6p and Sb 5p."], "structure": {"cell": {"a": 7.568, "c": 3.24}, "sites": [["Pd", "3f", 0.3738, 0, 0], ["Pd", "3g", 0.6936, 0, 0.5], ["Bi", "1a", 0, 0, 0], ["Sb", "2d", "1/3", "2/3", 0.5]], "relaxed_in": "r²SCAN", "starting_structure": "a calculated one from the Alexandria database"}, "values": {"filled_shells": {"Pd 4d": {"electrons_per_atom": 9.4, "centre_eV": -3.17, "lower_mark_eV": -5.1, "upper_mark_eV": -1.7}, "Bi 6s": {"electrons_per_atom": 1.7, "centre_eV": -11.7, "lower_mark_eV": -13.2, "upper_mark_eV": -4.2}, "Bi 6p": {"electrons_per_atom": 3.2, "centre_eV": -4.31, "lower_mark_eV": -6.4, "upper_mark_eV": -0.9}, "Sb 5s": {"electrons_per_atom": 1.6, "centre_eV": -10.21, "lower_mark_eV": -11.9, "upper_mark_eV": -2.6}, "Sb 5p": {"electrons_per_atom": 3.2, "centre_eV": -4.56, "lower_mark_eV": -6.5, "upper_mark_eV": -1.0}}, "states_at_the_fermi_level_per_eV_per_atom": 0.61, "mean_states_per_eV_per_atom_in_ranges_from_the_fermi_level": {"−1.5 to 0 eV": 0.42, "−0.3 to 0 eV": 0.45, "0 to 0.3 eV": 0.53, "0 to 1.5 eV": 0.38}, "shares_at_the_fermi_level_percent": {"Pd 4d": 46, "Sb 5p": 22, "Bi 6p": 13, "Sb 5s": 6, "Bi 6s": 2, "the rest": 11}, "states_at_the_fermi_level_per_eV_per_atom_of_its_element": {"Pd 4d": 0.42, "Bi 6s": 0.12, "Bi 6p": 0.69, "Sb 5s": 0.17, "Sb 5p": 0.61}}, "ground_state": {"method": "r²SCAN", "program": "our DFT code", "energy_above_hull_meV_per_atom": 92, "magnetic_order": "none"}, "notes_on_the_results": {"notes": ["Within 1.5 eV of the Fermi level the density of states, per eV and atom and averaged over about 0.1 eV, is highest (0.86) at −1.45 eV. Within 1.5 eV of the Fermi level it is lowest (0.22) at −0.60 eV."]}, "run_times": {"this_property": ["Our DFT code, r²SCAN single point with density of states (9 atoms, 396 k-points, 2,000-point k-mesh for the density of states): 47 s on 16 vCPUs (Intel Xeon)."]}}